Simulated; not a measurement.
{"subject": "Diffusion of Zr along the coincidence interface of Rh(111) with Al-terminated α-Al2O3(0001)", "series": ["Solutes and the host's own atoms diffusing along the coincidence interface of Rh(111) with Al-terminated α-Al2O3(0001), in which the moving element changes", "Diffusion of Zr along interfaces of Rh (fcc), in which the liner or cap changes"], "method": "Plane-wave PAW r²SCAN, at a cutoff of 540 eV, with no spin–orbit coupling, zero-point energy, tunnelling or entropy. The periodic cell has 164 sites and one defect, 9.3 Å from its images. Its size is fixed, as are the atoms at its second interface, 15.2 Å away through the Rh and 9.7 Å on the other side. The perfect crystal's cell has 108 sites, and meshes that are about as dense. A learned potential proposed the defect's forms and the hops between them, some of several atoms at once, from 4.5 Å into the Rh, where heights are negative, to 1.0 Å beyond the interface. The guest wasn't tried on the sites of the Al2O3 or inside that, where it may lie lower. An optimiser of ours then relaxed on r²SCAN's forces the forms that might be lowest, and the forms and saddles of the lowest routes, aiming at 0.03 eV/Å, on 6 k-points and with a Gaussian smearing of 0.25 eV. Those runs had no spin. It passed by those of the host's hops that the potential, corrected by the case's DFT results, put about 0.3 eV or more under their route's top. Hops in which atoms pass from site to site in a ring round the cell were left out. Each relaxed hop was traced from end to end, in steps that move no atom by more than about 1 Å, so a short one may have no points but its ends and its top. No frequencies were calculated. Each energy is a single point on 33 k-points, with a search for lower electronic states, extrapolated from a smearing of 0.15 eV. There the program solves a few k-points and interpolates to the rest, and the search's trials take a coarser mesh. The other methods are such single points on r²SCAN's deciding structures, on 33 k-points, scaled to their own volume of Rh: PBEsol (510 eV, lengths × 0.9943) and RPBE (510 eV, lengths × 1.0142). Lengths, charges and moments are r²SCAN's. A route is a chain of hops that carries Zr on without end, at least partly along the named direction, and its migration barrier is its highest point over that defect's lowest form. A guest and its vacancy or extra atom travel together, within about half the cell's width, so routes on which they part are left out. Each activation energy counts from the lowest state in its own cell, so where the interface binds the mover it can have a higher one than the crystal and still carry more. An activation energy adds the cost of forming that defect from the lowest state of Zr in the same cell, with the host's atoms taken from or given to the perfect crystal.", "known_errors": "In random cases without a gap, a second search, twice as hard and on another potential, changed the easiest direction's value by 0.03 eV on average (2% of the mean value), and by over 0.1 eV in 4 of 32, and the other direction's by 0.02 eV on average (1% of the mean value), and by over 0.1 eV in 3 of 32. In tests, mostly of metals' grain boundaries, a new search in a cell of about twice the area changed the easiest direction's value by 0.15 eV on average (8% of the mean value), and by over 0.1 eV in 7 of 12, and the other direction's by 0.13 eV on average (6% of the mean value), and by over 0.1 eV in 3 of 11. One ordered boundary or interface at 0 K isn't a real one, which is more disordered and has many routes.", "lab_check": "This sort missed its lab check, of activation energies along wires' interfaces. Differences between liners or caps were off by 0.39 eV, or 128% of their measured size. Real liners and caps are often amorphous, and ours are crystals.", "clean_interface": {"method": "r²SCAN", "surface_cells_of_wire_and_partner": [3, 1], "angle_between_their_shortest_lattice_vectors_deg": 30.0, "wire_strain_percent": 0, "partner_principal_strains_percent": [-2.2, -2.2], "wire_thickness_A": 15.2, "partner_thickness_A": 9.7, "wire_atoms_in_a_full_layer": 12, "wire_atoms_added_at_the_interface": 0, "wires_outer_layers": [{"atoms": 12, "spacing_from_the_partners_first_layer_A": 1.94}], "pairs_across_the_interface": {"Rh-Al": {"shortest_A": 2.54, "within_3.16_A": {"pairs_per_nm2": 16.0, "mean_A": 2.54}}, "Rh-O": {"shortest_A": 2.33, "within_2.5_A": {"pairs_per_nm2": 16.0, "mean_A": 2.33}}}, "work_of_separation_J_m2": 1.43, "work_of_parting_one_layer_within_the_wire_J_m2": 4.7, "found_by": "learned potentials' searches over translations and the number of the wire's atoms, with the lowest forms relaxed in r²SCAN. The orientation and termination were chosen, and the interface was kept sharp.", "works_between_the_materials": "They're of this form in a slab with the oxide's far face bare, since a second interface raises them."}, "in_the_perfect_crystal": [{"defect": "Zr on a site", "searched": {"PET-MAD": {"starts": 5, "forms": 1}, "r²SCAN": {"forms": 1}}, "forms": [{"form": "A", "Zr": {"neighbours_A": {"Rh": [2.72, 2.72, 2.72, 2.72, 2.72, 2.72, 2.72, 2.72, 2.72, 2.72, 2.72, 2.72]}, "next_atom_beyond_those_A": 3.79, "Voronoi_volume_A3": 14.2, "from_the_nearest_Rh_site_A": 0.0, "Bader_charge_e": 1.73}, "over_the_lowest_form_eV": {"r²SCAN": 0.0}}], "lowest_form_over_the_lowest_state_of_Zr_here_eV": {"r²SCAN": 0.0, "PBEsol": 0.0, "RPBE": 0.0}}, {"defect": "Zr in place of Rh, with one Rh vacancy", "searched": {"PET-MAD": {"starts": 20, "forms": 4, "paths": 9}, "r²SCAN": {"forms": 3, "paths": 2, "further_tops_looked_at": 1}}, "forms": [{"form": "A", "Zr": {"neighbours_A": {"Rh": [2.7, 2.7, 2.7, 2.7, 2.72, 2.72, 2.74, 2.74, 2.74, 2.74, 2.75, 2.78]}, "next_atom_beyond_those_A": 3.75, "Voronoi_volume_A3": 14.4, "from_the_nearest_Rh_site_A": 0.06, "Bader_charge_e": 1.74}, "emptiest_Rh_site_before_it_was_emptied": {"neighbours_A": {"Rh": [2.69, 2.69, 2.69, 2.69, 2.69, 2.69, 2.69, 2.69, 2.69, 2.69, 2.69, 2.69]}, "next_atom_beyond_those_A": 3.8, "Voronoi_volume_A3": 13.7}, "nearest_atom_to_that_site_now_A": 2.57, "Zr_to_that_A": 5.32, "over_the_lowest_form_eV": {"r²SCAN": 0.0}}, {"form": "B", "Zr": {"neighbours_A": {"Rh": [2.65, 2.65, 2.65, 2.65, 2.72, 2.72, 2.79, 2.79, 2.8, 2.8, 2.86]}, "next_atom_beyond_those_A": 3.62, "Voronoi_volume_A3": 15.7, "from_the_nearest_Rh_site_A": 0.19, "Bader_charge_e": 1.74}, "emptiest_Rh_site_before_it_was_emptied": {"neighbours_A": {"Rh": [2.69, 2.69, 2.69, 2.69, 2.69, 2.69, 2.69, 2.69, 2.69, 2.69, 2.69, 2.69]}, "next_atom_beyond_those_A": 3.8, "Voronoi_volume_A3": 13.7}, "nearest_atom_to_that_site_now_A": 2.5, "Zr_to_that_A": 2.5, "over_the_lowest_form_eV": {"r²SCAN": 0.0}}, {"form": "C", "Zr": {"neighbours_A": {"Rh": [2.71, 2.72, 2.72, 2.72, 2.72, 2.72, 2.72, 2.72, 2.72, 2.72, 2.74, 2.74]}, "next_atom_beyond_those_A": 3.78, "Voronoi_volume_A3": 14.3, "from_the_nearest_Rh_site_A": 0.01, "Bader_charge_e": 1.73}, "emptiest_Rh_site_before_it_was_emptied": {"neighbours_A": {"Rh": [2.69, 2.69, 2.69, 2.69, 2.69, 2.69, 2.69, 2.69, 2.69, 2.69, 2.69, 2.69]}, "next_atom_beyond_those_A": 3.8, "Voronoi_volume_A3": 13.7}, "nearest_atom_to_that_site_now_A": 2.63, "Zr_to_that_A": 4.65, "over_the_lowest_form_eV": {"r²SCAN": 0.2}}], "lowest_form_over_the_lowest_state_of_Zr_here_eV": {"r²SCAN": 1.65, "PBEsol": 1.87, "RPBE": 1.56}, "main_hops": [{"hop": 1, "between_forms": ["B", "B"], "atoms_that_move_A": [["Zr", 2.32]], "Zr_at_the_top": {"neighbours_A": {"Rh": [2.49, 2.49, 2.49, 2.49]}, "next_atom_beyond_those_A": 2.96, "Voronoi_volume_A3": 17.7, "Bader_charge_e": 1.75}, "top_over_its_two_ends_eV": {"r²SCAN": [0.96, 0.96]}, "top_over_the_lowest_form_eV": {"r²SCAN": 0.97}}, {"hop": 2, "between_forms": ["B", "C"], "atoms_that_move_A": [["Rh", 2.59]], "Rh_at_the_top": {"neighbours_A": {"Rh": [2.46, 2.46, 2.47, 2.48]}, "next_atom_beyond_those_A": 2.86, "Voronoi_volume_A3": 17.2, "Bader_charge_e": 0.02}, "top_over_its_two_ends_eV": {"r²SCAN": [1.81, 1.61]}, "top_over_the_lowest_form_eV": {"r²SCAN": 1.81}}], "lowest_route_in_any_direction": {"hops_in_a_repeat": 7, "repeat_A": 2.69, "highest_hop": 2, "migration_barrier_eV": {"r²SCAN": 1.81, "PBEsol": 1.94, "RPBE": 1.67}}}, {"defect": "Zr as an interstitial, or on a site beside an interstitial Rh atom", "not_calculated": "The learned potential put this defect's forms, and any routes that it found, over 1 eV above another's."}], "at_the_interface": [{"defect": "Zr on a site", "searched": {"PET-MAD": {"starts": 20, "forms": 4}, "r²SCAN": {"forms": 1}}, "forms": [{"form": "A", "Zr": {"height_A": -0.73, "neighbours_A": {"O": [2.1]}, "next_atom_beyond_those_A": 2.67, "Voronoi_volume_A3": 14.4, "from_the_nearest_Rh_site_A": 0.25, "moment_muB": -0.0}, "host_atoms_well_off_their_sites": 1, "over_the_lowest_form_eV": {"r²SCAN": 0.0}}]}, {"defect": "Zr in place of Rh, with one Rh vacancy", "searched": {"PET-MAD": {"starts": 82, "forms": 62, "paths": 151}, "r²SCAN": {"forms": 10, "paths": 7, "further_tops_looked_at": 3}}, "forms": [{"form": "A", "Zr": {"height_A": -0.72, "neighbours_A": {"O": [2.1]}, "next_atom_beyond_those_A": 2.58, "Voronoi_volume_A3": 15.6, "from_the_nearest_Rh_site_A": 0.4, "Bader_charge_e": 1.9, "moment_muB": -0.0}, "emptiest_Rh_site_before_it_was_emptied": {"height_A": -0.97, "neighbours_A": {"O": [2.33], "Al": [2.54], "Rh": [2.61, 2.61, 2.62, 2.62, 2.66, 2.67, 2.71, 2.84, 2.84]}, "next_atom_beyond_those_A": 3.47, "Voronoi_volume_A3": 13.5}, "nearest_atom_to_that_site_now_A": 2.3, "Zr_to_that_A": 2.32, "host_atoms_well_off_their_sites": 1, "over_the_lowest_form_eV": {"r²SCAN": 0.0}}, {"form": "B", "Zr": {"height_A": -0.75, "neighbours_A": {"O": [2.1]}, "next_atom_beyond_those_A": 2.65, "Voronoi_volume_A3": 14.5, "from_the_nearest_Rh_site_A": 0.24, "Bader_charge_e": 1.9, "moment_muB": -0.0}, "emptiest_Rh_site_before_it_was_emptied": {"height_A": -0.97, "neighbours_A": {"O": [2.33], "Al": [2.54], "Rh": [2.61, 2.61, 2.62, 2.62, 2.66, 2.67, 2.71, 2.84, 2.84]}, "next_atom_beyond_those_A": 3.47, "Voronoi_volume_A3": 13.5}, "nearest_atom_to_that_site_now_A": 2.33, "Zr_to_that_A": 5.24, "host_atoms_well_off_their_sites": 1, "over_the_lowest_form_eV": {"r²SCAN": 0.05}}, {"form": "C", "Zr": {"height_A": -0.74, "neighbours_A": {"O": [2.11]}, "next_atom_beyond_those_A": 2.61, "Voronoi_volume_A3": 15.6, "from_the_nearest_Rh_site_A": 0.33, "Bader_charge_e": 1.89, "moment_muB": -0.0}, "emptiest_Rh_site_before_it_was_emptied": {"height_A": -0.97, "neighbours_A": {"O": [2.33], "Al": [2.54], "Rh": [2.61, 2.61, 2.62, 2.62, 2.66, 2.67, 2.71, 2.84, 2.84]}, "next_atom_beyond_those_A": 3.47, "Voronoi_volume_A3": 13.5}, "nearest_atom_to_that_site_now_A": 2.3, "Zr_to_that_A": 2.4, "host_atoms_well_off_their_sites": 1, "over_the_lowest_form_eV": {"r²SCAN": 0.06}}, {"form": "D", "Zr": {"height_A": -0.74, "neighbours_A": {"O": [2.1]}, "next_atom_beyond_those_A": 2.67, "Voronoi_volume_A3": 14.4, "from_the_nearest_Rh_site_A": 0.25, "Bader_charge_e": 1.87, "moment_muB": -0.0}, "emptiest_Rh_site_before_it_was_emptied": {"height_A": -0.97, "neighbours_A": {"O": [2.33], "Al": [2.54], "Rh": [2.61, 2.61, 2.62, 2.62, 2.66, 2.67, 2.71, 2.84, 2.84]}, "next_atom_beyond_those_A": 3.47, "Voronoi_volume_A3": 13.5}, "nearest_atom_to_that_site_now_A": 2.32, "Zr_to_that_A": 4.6, "host_atoms_well_off_their_sites": 1, "over_the_lowest_form_eV": {"r²SCAN": 0.42}}, {"form": "E", "Zr": {"height_A": -0.87, "neighbours_A": {"O": [2.18], "Rh": [2.54, 2.61, 2.67, 2.75, 2.77, 2.9, 2.93], "Al": [2.84]}, "next_atom_beyond_those_A": 3.05, "Voronoi_volume_A3": 15.6, "from_the_nearest_Rh_site_A": 0.31, "Bader_charge_e": 1.83, "moment_muB": -0.0}, "emptiest_Rh_site_before_it_was_emptied": {"height_A": -0.97, "neighbours_A": {"O": [2.33], "Al": [2.54], "Rh": [2.61, 2.61, 2.62, 2.62, 2.66, 2.67, 2.71, 2.84, 2.84]}, "next_atom_beyond_those_A": 3.47, "Voronoi_volume_A3": 13.5}, "nearest_atom_to_that_site_now_A": 2.34, "Zr_to_that_A": 2.34, "over_the_lowest_form_eV": {"r²SCAN": 1.08}}, {"form": "F", "Zr": {"height_A": -0.72, "neighbours_A": {"O": [2.08]}, "next_atom_beyond_those_A": 2.68, "Voronoi_volume_A3": 14.5, "from_the_nearest_Rh_site_A": 0.26, "moment_muB": -0.0}, "emptiest_Rh_site_before_it_was_emptied": {"height_A": -3.13, "neighbours_A": {"Rh": [2.69, 2.69, 2.69, 2.69, 2.69, 2.69, 2.69, 2.69, 2.69, 2.71, 2.71, 2.71]}, "next_atom_beyond_those_A": 3.71, "Voronoi_volume_A3": 13.8}, "nearest_atom_to_that_site_now_A": 2.56, "Zr_to_that_A": 4.76, "host_atoms_well_off_their_sites": 1, "over_the_lowest_form_eV": {"r²SCAN": 1.12}}], "main_hops": [{"hop": 1, "between_forms": ["E", "C"], "atoms_that_move_A": [["Zr", 2.11], ["Al", 1.22]], "Zr_at_the_top": {"height_A": -0.55, "neighbours_A": {"O": [2.17, 2.26], "Rh": [2.45, 2.48]}, "next_atom_beyond_those_A": 2.75, "Voronoi_volume_A3": 16.1, "Bader_charge_e": 1.97, "moment_muB": -0.0}, "top_over_its_two_ends_eV": {"r²SCAN": [0.29, 1.3]}, "top_over_the_lowest_form_eV": {"r²SCAN": 1.36}}, {"hop": 2, "between_forms": ["A", "one that isn't listed"], "atoms_that_move_A": [["Rh", 2.59]], "Rh_at_the_top": {"height_A": -1.06, "neighbours_A": {"Zr": [2.4], "Rh": [2.45, 2.46, 2.78, 2.87], "Al": [2.65], "O": [2.79, 2.8]}, "next_atom_beyond_those_A": 3.34, "Voronoi_volume_A3": 16.6, "Bader_charge_e": -0.25, "moment_muB": 0.03}, "top_over_the_lowest_form_eV": {"r²SCAN": 1.91}}, {"hop": 3, "between_forms": ["F", "D"], "atoms_that_move_A": [["Rh", 2.61]], "Rh_at_the_top": {"height_A": -2.06, "neighbours_A": {"Rh": [2.5, 2.5, 2.51, 2.53, 2.78, 2.88, 2.9, 2.91], "Al": [2.81]}, "next_atom_beyond_those_A": 3.42, "Voronoi_volume_A3": 16.7, "Bader_charge_e": -0.09, "moment_muB": 0.02}, "top_over_its_two_ends_eV": {"r²SCAN": [0.79, 1.49]}, "top_over_the_lowest_form_eV": {"r²SCAN": 1.91}}], "lowest_route_along_[-101]": {"hops_in_a_repeat": 13, "repeat_A": {"[-101]": 4.03, "[1-21]": 2.33}, "highest_hop": 3, "migration_barrier_eV": {"r²SCAN": 1.91, "PBEsol": 2.06, "RPBE": 1.74}}, "lowest_route_along_[1-21]": {"hops_in_a_repeat": 13, "repeat_A": {"[-101]": 4.03, "[1-21]": 2.33}, "highest_hop": 3, "migration_barrier_eV": {"r²SCAN": 1.91, "PBEsol": 2.06, "RPBE": 1.74}}}, {"defect": "Zr as an interstitial, or on a site beside an interstitial Rh atom", "not_calculated": "The learned potential put this defect's forms, and any routes that it found, over 1 eV above another's."}], "no_result": "These searches give no activation energy along the interface, since its energies there include the clean cell's own gain.", "run_times": ["search for forms and paths on the learned potential PET-MAD, 13 runs (107 to 164 atoms): 2 to 4,064 s each on 8 vCPUs (AMD EPYC, Intel Xeon).", "search for forms and paths on the learned potential PET-MAD, 2 runs (163 to 165 atoms): 1,975 to 2,598 s each on 16 vCPUs (AMD EPYC).", "force constants on the learned potential PET-MAD, from which DFT's optimiser starts, 6 runs (163 to 164 atoms): 65 to 300 s each on 8 vCPUs (AMD EPYC, Intel Xeon).", "r²SCAN relaxations of forms, paths and saddles in the DFT code, 7 runs (163 to 164 atoms): 17 to 139 s each on one H100.", "r²SCAN single point, with a search for lower electronic states, in the DFT code, 16 runs (107 to 164 atoms): 38 to 132 s each on one H100.", "PBEsol stresses of the perfect crystal, for its lattice, in the DFT code (1 atoms): 6 s on 16 vCPUs (AMD EPYC).", "PBEsol single point, with a search for lower electronic states, in the DFT code, 10 runs (107 to 164 atoms): 22 to 32 s each on one H100.", "RPBE stresses of the perfect crystal, for its lattice, in the DFT code (1 atoms): 5 s on 16 vCPUs (AMD EPYC).", "RPBE single point, with a search for lower electronic states, in the DFT code, 10 runs (107 to 164 atoms): 24 to 53 s each on one H100.", "r²SCAN single point, with a search for lower electronic states, in the DFT code, 2 runs (108 to 164 atoms): 37 to 96 s each on one H200.", "PBEsol single point, with a search for lower electronic states, in the DFT code (164 atoms): 34 s on one H200.", "RPBE single point, with a search for lower electronic states, in the DFT code (164 atoms): 40 s on one H200.", "r²SCAN relaxations of forms, paths and saddles in the DFT code, 7 runs (107 to 108 atoms): 134 to 872 s each on 8 vCPUs (AMD EPYC 9755, Intel Xeon 6975P-C)."]}